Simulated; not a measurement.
{"formula": "Ti3CrMn4", "space_group": "P4/mmm", "property": "electric field gradients and quadrupole couplings", "method": {"name": "r²SCAN", "program": "dft", "known_error": "In our tests on 74 crystals, none a known magnet or with a U, 83 quadrupole couplings lay typically 10% from the measured ones, but small ones can be far off, and in four salts with nearly degenerate d orbitals Fe's Mössbauer splittings were mostly 1.6 to 3 times too large."}, "notes": ["The gradients are for atoms at rest. Vzz is the tensor's principal value of largest size. A coupling is the size of eQVzz/h, for the isotope's tabulated quadrupole moment Q (Stone, IAEA, INDC(NDS)-0833, 2021). A site's number counts its element's sites in the structure's order.", "The gradients are those of the magnetic state, whose order, uneven filling of the orbitals or slight distortion can give a site a gradient or an asymmetry that the structure's symmetry forbids. Where it makes a site's atoms differ, the largest is given. An NQR line leaves out the hyperfine field of that order, which would split it.", "The remaining notes are on the crystal's structure and ground state.", "r²SCAN puts the magnetic metals Cr, Fe and Co too low in energy beside many of their compounds, so one that has been made can seem unstable, most of all where that element is among its competing phases.", "r²SCAN can give a metal moments that are too large, or that the real one lacks, and can choose the wrong order.", "r²SCAN's large moments on Mn made several metals' volumes over 5% too large in our tests."], "caution": "Some of these results are doubtful; see the notes after them.", "structure": {"cell": {"a": 3.019, "c": 12.107}, "sites": [["Ti", "1a", 0, 0, 0], ["Ti", "2g", 0, 0, 0.2442], ["Cr", "1b", 0, 0, 0.5], ["Mn", "2h", 0.5, 0.5, 0.1249], ["Mn", "2h", 0.5, 0.5, 0.3776]], "relaxed_in": "r²SCAN", "starting_structure": "a calculated one from the Alexandria database"}, "values": {"sites": {"Ti1": {"Vzz_1e21_V_per_m2": -0.4, "asymmetry": 0.0, "isotope": "49Ti", "quadrupole_coupling_size_MHz": 2.4, "highest_NQR_line_MHz": 0.513}, "Ti2": {"Vzz_1e21_V_per_m2": 1.21, "asymmetry": 0.0, "isotope": "49Ti", "quadrupole_coupling_size_MHz": 7.22, "highest_NQR_line_MHz": 1.55}, "Cr": {"Vzz_1e21_V_per_m2": -1.55, "asymmetry": 0.0, "isotope": "53Cr", "quadrupole_coupling_size_MHz": 5.63, "highest_NQR_line_MHz": 2.82}, "Mn1": {"Vzz_1e21_V_per_m2": 1.46, "asymmetry": 0.0, "Vzz_axis": "along c", "isotope": "55Mn", "quadrupole_coupling_size_MHz": 11.7, "highest_NQR_line_MHz": 3.5}, "Mn2": {"Vzz_1e21_V_per_m2": -0.74, "asymmetry": 0.0, "Vzz_axis": "along c", "isotope": "55Mn", "quadrupole_coupling_size_MHz": 5.9, "highest_NQR_line_MHz": 1.77}}}, "ground_state": {"method": "r²SCAN", "program": "dft", "energy_above_hull_meV_per_atom": 15, "magnetic_order": "ferrimagnetic"}, "notes_on_the_results": {"notes": ["By Löwdin's projections, Mn1's d orbitals hold 5.97 electrons, and dxy + dx²−y² − (dxz + dyz)/2 − dz² is +0.02, with z along the axis of Vzz; Mn2's d orbitals hold 5.75 electrons, and dxy + dx²−y² − (dxz + dyz)/2 − dz² is 0.00, with z along the axis of Vzz. These counts move charge from anions to cations, so they compare only between sites with like neighbours, and to about 0.03 electron. A positive imbalance makes Vzz more positive, but uneven p orbitals, which aren't counted, often outweigh it.", "At Ti1, Ti2 and Cr, a coarser mesh of k-points may change the gradient by up to a quarter, or by 0.04 × 10²¹ V/m² where it is small."]}, "run_times": {"this_property": ["r²SCAN single point with electric field gradients, 2 runs (8 atoms, spin-polarised): 54 s (1,734 k-points) and 85 s (3,610 k-points) on 16 vCPUs (AMD EPYC).", "r²SCAN single point (8 atoms, 768 k-points, spin-polarised): 95 s on 4 vCPUs (AMD EPYC).", "Together these used 43 vCPU-minutes."]}}